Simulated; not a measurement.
{"material": "Pd(001) on TiSi₂(111) (C54 structure)", "family": "metal films on ceramics with which they would react", "design": {"metal": "Pd(001)", "substrate": "TiSi2(111)"}, "interface": "Pd(001) on TiSi₂(111) (C54 structure)", "metal_structure": "fcc", "model": "A clean film on a clean face, at 0 K. It is strained to a common cell with at least six of its atoms to a layer, and never to a smaller one or a multiple of that, even where the two lattices match, so it usually meets the face at many different sites. The work of adhesion is the work to part them, or twice the metal's surface energy if that is less. The contact angle follows from it by the Young–Dupré equation.", "method": "r²SCAN+rVV10 with PAW at 450 eV, in the DFT code. The learned potential PET-MAD searched for the face's reconstruction and the film's placing, and DFT relaxed the lowest that it found, with the ceramic's lower half held and the film's outer layers rigid. There is no dipole correction. Each material's crystal and surface energy, and an insulator's band edges, were calculated once beforehand, and aren't among this design's timed runs.", "check_against_measurements": {"summary": "This method failed its check. On 45 pairs that would react, changes in the work of adhesion were 1.3 J/m² from those of liquid drops, mostly read at second hand, where 0.45 was allowed and predicting none gives 0.94. Under half of the large changes had the right sign. The drops' works were divided by 0.78, for temperature. A real drop lies on the products of its reaction, while this film lies on the unreacted crystal. The angle was not scored, and the height and any barrier are unchecked.", "properties": {}}, "caution": "Some of these results are doubtful; see the notes after them.", "work_of_adhesion_J_per_m2": 4.2, "work_to_part_J_per_m2": 4.37, "work_to_part_before_sides_relax_J_per_m2": 5.6, "work_to_part_by_PET_MAD_J_per_m2": 3.87, "given_back_as_sides_relax_J_per_m2": {"film": 0.54, "ceramic": 0.69}, "contact_angle_degrees": 0, "metal_surface_energy_J_per_m2": 2.1, "ceramic_surface_energy_mean_of_both_faces_J_per_m2": 1.87, "first_layer_above_highest_ceramic_atom_angstrom": 0.27, "first_layer_to_nearest_ceramic_atom": {"Pd–Si": {"least_angstrom": 2.23, "mean_angstrom": 2.32, "film_atoms": 12, "film_atoms_near_the_least": 12, "near_means_within_angstrom": 0.35}, "Pd–Ti": {"least_angstrom": 2.69, "mean_angstrom": 2.85, "film_atoms": 12, "film_atoms_near_the_least": 11, "near_means_within_angstrom": 0.35}}, "in_the_top_angstrom_of_a_cell_of_the_bare_face": "2 Si and 1 Ti", "area_angstrom2": 89.8, "film_principal_strains": [0.0177, -0.0286], "angle_as_laid_between_film_shortest_in_plane_bond_and_face_shortest_repeat_degrees": 8.4, "k_mesh": [4, 2, 1], "crystals": ["TiSi₂ is indexed in Fddd, with a = 4.771 Å, b = 8.210 Å, c = 8.514 Å, as DFT relaxed it. It started from the Crystallography Open Database's entry 1532210, which PET-MAD relaxed first."], "structure_relaxed_by_PET_MAD": {"cell_angstrom": [[5.946, 4.73, 0.0], [-7.099, 9.46, 0.0], [0.0, 0.0, 28.739]], "elements": ["Si", "Si", "Si", "Si", "Si", "Si", "Si", "Si", "Ti", "Ti", "Ti", "Ti", "Ti", "Ti", "Ti", "Ti", "Si", "Si", "Si", "Si", "Si", "Si", "Si", "Si", "Si", "Si", "Si", "Si", "Si", "Si", "Si", "Si", "Ti", "Ti", "Ti", "Ti", "Ti", "Ti", "Ti", "Ti", "Si", "Si", "Si", "Si", "Si", "Si", "Si", "Si", "Si", "Si", "Si", "Si", "Si", "Si", "Si", "Si", "Ti", "Ti", "Ti", "Ti", "Ti", "Ti", "Ti", "Ti", "Si", "Si", "Si", "Si", "Si", "Si", "Si", "Si", "Pd", "Pd", "Pd", "Pd", "Pd", "Pd", "Pd", "Pd", "Pd", "Pd", "Pd", "Pd", "Pd", "Pd", "Pd", "Pd", "Pd", "Pd", "Pd", "Pd", "Pd", "Pd", "Pd", "Pd", "Pd", "Pd", "Pd", "Pd", "Pd", "Pd", "Pd", "Pd", "Pd", "Pd", "Pd", "Pd", "Pd", "Pd", "Pd", "Pd", "Pd", "Pd", "Pd", "Pd", "Pd", "Pd", "Pd", "Pd"], "positions_angstrom": [[-2.473, 7.371, 5.5], [-1.275, 12.101, 5.5], [1.076, 2.64, 5.5], [2.275, 7.37, 5.5], [-1.194, 5.444, 6.138], [0.004, 10.174, 6.138], [-4.743, 10.174, 6.138], [3.554, 5.444, 6.138], [-0.037, 7.714, 6.47], [-4.785, 7.714, 6.47], [3.512, 2.984, 6.47], [-1.236, 2.984, 6.47], [1.135, 4.938, 7.251], [-3.612, 4.938, 7.251], [-2.414, 9.668, 7.251], [-0.063, 0.208, 7.251], [-2.407, 7.145, 7.841], [-1.208, 11.876, 7.841], [1.142, 2.415, 7.841], [2.341, 7.145, 7.841], [-0.017, 9.083, 8.609], [-4.764, 9.083, 8.609], [3.533, 4.353, 8.609], [-1.215, 4.353, 8.609], [-0.093, 6.56, 8.888], [-4.841, 6.56, 8.888], [-3.642, 11.29, 8.888], [-1.292, 1.83, 8.888], [-2.45, 8.522, 9.843], [-1.252, 13.252, 9.843], [1.099, 3.791, 9.843], [2.298, 8.522, 9.843], [-2.42, 5.981, 10.164], [-1.221, 10.711, 10.164], [1.129, 1.25, 10.164], [2.328, 5.981, 10.164], [-0.064, 7.908, 11.076], [-4.799, 7.895, 11.097], [3.503, 3.143, 11.088], [-1.24, 3.151, 11.076], [-0.036, 5.386, 11.4], [1.196, 10.097, 11.443], [-3.555, 10.063, 11.429], [4.731, 5.356, 11.427], [-2.389, 7.308, 12.378], [-1.162, 11.993, 12.368], [1.134, 2.546, 12.36], [2.356, 7.32, 12.311], [-2.465, 4.783, 12.594], [-1.245, 9.501, 12.68], [-6.005, 9.523, 12.678], [2.242, 4.803, 12.533], [-0.144, 6.761, 13.5], [-4.802, 6.774, 13.548], [-3.657, 11.435, 13.435], [-1.328, 1.96, 13.53], [1.183, 8.956, 13.916], [-3.548, 8.961, 14.055], [4.697, 4.152, 13.87], [-0.076, 4.197, 13.867], [-2.289, 6.049, 14.744], [-1.167, 10.834, 14.825], [0.965, 1.462, 14.867], [2.107, 6.182, 14.642], [-1.197, 8.292, 15.289], [-6.017, 8.347, 15.171], [2.257, 3.693, 14.923], [-2.408, 3.496, 15.127], [1.342, 5.011, 16.884], [-4.484, 5.973, 15.89], [-3.548, 11.132, 15.785], [-1.703, 0.745, 15.906], [2.827, 6.76, 17.21], [5.4, 8.341, 16.746], [3.024, 9.432, 17.203], [0.337, 8.997, 16.998], [5.498, 11.16, 16.84], [2.989, 12.16, 17.018], [0.17, 11.852, 17.316], [-2.266, 12.806, 16.859], [3.792, 14.684, 17.251], [1.068, 14.286, 16.93], [5.76, 5.863, 17.491], [8.052, 7.597, 17.227], [3.866, 4.668, 19.185], [6.87, 7.064, 19.484], [4.224, 7.503, 19.317], [1.497, 7.886, 19.283], [7.162, 9.828, 19.175], [4.495, 10.211, 19.294], [1.786, 10.635, 19.257], [-0.893, 10.885, 19.431], [4.767, 12.89, 19.194], [2.116, 13.36, 19.307], [-0.54, 13.641, 19.32], [2.439, 16.079, 19.246], [2.693, 6.245, 21.293], [5.666, 8.61, 21.293], [2.996, 9.004, 21.293], [0.327, 9.398, 21.293], [5.969, 11.369, 21.293], [3.3, 11.764, 21.293], [0.63, 12.158, 21.293], [-2.039, 12.552, 21.293], [3.603, 14.523, 21.293], [0.934, 14.917, 21.293], [5.362, 5.851, 21.293], [8.336, 8.216, 21.293], [3.876, 4.668, 23.239], [6.849, 7.033, 23.239], [4.179, 7.428, 23.239], [1.51, 7.822, 23.239], [7.152, 9.793, 23.239], [4.483, 10.187, 23.239], [1.813, 10.581, 23.239], [-0.856, 10.975, 23.239], [4.786, 12.946, 23.239], [2.117, 13.34, 23.239], [-0.553, 13.734, 23.239], [2.42, 16.1, 23.239]]}, "structure_relaxed_by_DFT": {"cell_angstrom": [[5.946, 4.73, 0.0], [-7.099, 9.46, 0.0], [0.0, 0.0, 28.739]], "elements": ["Si", "Si", "Si", "Si", "Si", "Si", "Si", "Si", "Ti", "Ti", "Ti", "Ti", "Ti", "Ti", "Ti", "Ti", "Si", "Si", "Si", "Si", "Si", "Si", "Si", "Si", "Si", "Si", "Si", "Si", "Si", "Si", "Si", "Si", "Ti", "Ti", "Ti", "Ti", "Ti", "Ti", "Ti", "Ti", "Si", "Si", "Si", "Si", "Si", "Si", "Si", "Si", "Si", "Si", "Si", "Si", "Si", "Si", "Si", "Si", "Ti", "Ti", "Ti", "Ti", "Ti", "Ti", "Ti", "Ti", "Si", "Si", "Si", "Si", "Si", "Si", "Si", "Si", "Pd", "Pd", "Pd", "Pd", "Pd", "Pd", "Pd", "Pd", "Pd", "Pd", "Pd", "Pd", "Pd", "Pd", "Pd", "Pd", "Pd", "Pd", "Pd", "Pd", "Pd", "Pd", "Pd", "Pd", "Pd", "Pd", "Pd", "Pd", "Pd", "Pd", "Pd", "Pd", "Pd", "Pd", "Pd", "Pd", "Pd", "Pd", "Pd", "Pd", "Pd", "Pd", "Pd", "Pd", "Pd", "Pd", "Pd", "Pd"], "positions_angstrom": [[-2.473, 7.371, 5.5], [-1.275, 12.101, 5.5], [1.076, 2.64, 5.5], [2.275, 7.37, 5.5], [-1.194, 5.444, 6.138], [0.004, 10.174, 6.138], [-4.743, 10.174, 6.138], [3.554, 5.444, 6.138], [-0.037, 7.714, 6.47], [-4.785, 7.714, 6.47], [3.512, 2.984, 6.47], [-1.236, 2.984, 6.47], [1.135, 4.938, 7.251], [-3.612, 4.938, 7.251], [-2.414, 9.668, 7.251], [-0.063, 0.208, 7.251], [-2.407, 7.145, 7.841], [-1.208, 11.876, 7.841], [1.142, 2.415, 7.841], [2.341, 7.145, 7.841], [-0.017, 9.083, 8.609], [-4.764, 9.083, 8.609], [3.533, 4.353, 8.609], [-1.215, 4.353, 8.609], [-0.093, 6.56, 8.888], [-4.841, 6.56, 8.888], [-3.642, 11.29, 8.888], [-1.292, 1.83, 8.888], [-2.45, 8.522, 9.843], [-1.252, 13.252, 9.843], [1.099, 3.791, 9.843], [2.298, 8.522, 9.843], [-2.42, 5.981, 10.164], [-1.221, 10.711, 10.164], [1.129, 1.25, 10.164], [2.328, 5.981, 10.164], [-0.079, 7.916, 11.073], [-4.824, 7.906, 11.085], [3.488, 3.148, 11.074], [-1.258, 3.166, 11.067], [-0.044, 5.396, 11.402], [1.181, 10.114, 11.45], [-3.578, 10.074, 11.424], [4.716, 5.369, 11.423], [-2.407, 7.313, 12.364], [-1.169, 12.0, 12.356], [1.114, 2.567, 12.347], [2.324, 7.34, 12.285], [-2.455, 4.781, 12.608], [-1.261, 9.499, 12.684], [-6.016, 9.538, 12.686], [2.249, 4.809, 12.516], [-0.148, 6.754, 13.499], [-4.792, 6.762, 13.554], [-3.618, 11.424, 13.454], [-1.343, 1.974, 13.532], [1.161, 8.952, 13.905], [-3.568, 8.941, 14.045], [4.668, 4.16, 13.848], [-0.08, 4.197, 13.88], [-2.29, 6.048, 14.756], [-1.182, 10.818, 14.848], [0.926, 1.461, 14.91], [2.085, 6.169, 14.618], [-1.18, 8.27, 15.311], [-6.003, 8.344, 15.151], [2.294, 3.67, 14.904], [-2.439, 3.496, 15.123], [1.338, 5.015, 16.782], [-4.498, 5.928, 15.868], [-3.572, 11.064, 15.81], [-1.703, 0.824, 15.85], [2.789, 6.791, 17.166], [5.418, 8.297, 16.668], [3.081, 9.482, 17.18], [0.394, 8.921, 16.962], [5.441, 11.11, 16.899], [2.957, 12.194, 16.937], [0.127, 11.801, 17.262], [-2.295, 12.834, 16.742], [3.838, 14.692, 17.232], [1.065, 14.248, 16.914], [5.743, 5.832, 17.474], [8.018, 7.581, 17.198], [3.858, 4.656, 19.166], [6.857, 7.054, 19.448], [4.215, 7.501, 19.272], [1.5, 7.856, 19.268], [7.147, 9.803, 19.095], [4.486, 10.218, 19.312], [1.777, 10.618, 19.22], [-0.892, 10.889, 19.416], [4.773, 12.888, 19.163], [2.122, 13.336, 19.279], [-0.538, 13.614, 19.282], [2.428, 16.07, 19.21], [2.69, 6.236, 21.247], [5.663, 8.601, 21.247], [2.993, 8.995, 21.247], [0.324, 9.389, 21.247], [5.966, 11.36, 21.247], [3.297, 11.754, 21.247], [0.627, 12.149, 21.247], [-2.043, 12.543, 21.247], [3.6, 14.514, 21.247], [0.93, 14.908, 21.247], [5.359, 5.842, 21.247], [8.332, 8.207, 21.247], [3.873, 4.659, 23.193], [6.846, 7.024, 23.193], [4.176, 7.418, 23.193], [1.507, 7.813, 23.193], [7.149, 9.784, 23.193], [4.48, 10.178, 23.193], [1.81, 10.572, 23.193], [-0.86, 10.966, 23.193], [4.783, 12.937, 23.193], [2.114, 13.331, 23.193], [-0.556, 13.725, 23.193], [2.417, 16.09, 23.193]]}, "work_of_adhesion_is_capped": "The calculated work to part is larger than the metal's own work of cohesion, so the work of adhesion is the latter. The work to part is the interface's, and a margin of under about 0.1 J/m² doesn't settle which would break first.", "notes_on_the_results": {"warnings": ["The first layer's atoms have moved sideways against one another by 0.5 Å in rms, so that layer has turned or rearranged under the rest of the film, and the results are for that structure. In PET-MAD this placing takes 3.87 J/m² to part, against a median of 3.87 for all 16.", "The ceramic's top, from which the height is taken, is at its highest Si, and 1.03 Å above the bare face's. Of the atoms in its outer 1 Å, 4 of 8 Si have risen by 0.10 to 1.03 Å, 1 of 4 Ti has risen by 0.13 Å, 1 of 8 Si has sunk by 0.19 Å and 1 of 4 Ti has sunk by 0.16 Å. The rest have kept their heights within 0.1 Å.", "Relaxed from where they part, the two sides would give 4.62 J/m². The work to part is less, since a side lies lower when it's relaxed as it was first made.", "The ceramic itself would cleave for less than the work of adhesion, at 3.74 J/m².", "By PET-MAD's energies of known phases, these two would react, by 0.51 eV an atom. This is their contact before any new phase has grown."]}, "run_times": ["search of a film's placings with PET-MAD (120 atoms): 219 s on 16 vCPUs (AMD EPYC).", "r²SCAN+rVV10 relaxation of a slab, 5 runs (48 to 120 atoms): 115 to 1,153 s each on 16 vCPUs (Intel Xeon)."]}